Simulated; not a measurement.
{"formula": "Ag2Mn3O8", "space_group": "C2/m", "property": "plasma frequency and Fermi velocity", "method": {"name": "r²SCAN+U (U = 1.7 eV on Mn)", "program": "The DFT code and BoltzTraP2 26.3.1", "known_error": "In our tests on 28 metals, its plasma frequencies missed the measured ones by 13% in the median and were mostly too high, most of all in the magnets Fe and FeSn, at 1.7 and 2.6 times the measured."}, "notes": ["BoltzTraP2 interpolated the bands from 1098 irreducible k-points. The sums over the Fermi surface are at 300 K, without spin–orbit coupling. The plasma frequency is Drude's, unscreened. All electrons are taken to have one mean free path λ, which isn't calculated. Correlations that make electrons heavier are left out.", "These figures depend on the U, and this method can leave a real Mott insulator metallic.", "These are the figures of the magnetic order that is given, and can change much with that order.", "The remaining notes are on the crystal's structure and ground state.", "r²SCAN+U can choose the wrong magnetic order, or give one to a crystal that really has none."], "caution": "Some of these results are doubtful; see the notes after them.", "structure": {"cell": {"a": 10.881, "b": 5.775, "c": 4.945, "beta": 109.57}, "sites": [["Ag", "4i", 0.2809, 0, 0.8227], ["Mn", "2a", 0, 0, 0], ["Mn", "4h", 0, 0.258, 0.5], ["O", "4i", 0.0959, 0, 0.4029], ["O", "4i", 0.3973, 0, 0.5467], ["O", "8j", 0.103, 0.2218, 0.8901]], "relaxed_in": "r²SCAN+U (U = 1.7 eV on Mn)", "starting_structure": "a calculated one from the Alexandria database"}, "values": {"plasma_frequency_eV": 0.88, "rms_fermi_velocity_1e5_m_per_s": 1.27, "resistivity_times_mean_free_path_1e-16_ohm_m2": 86.8, "lowest_plasma_frequency_eV": 0.72, "highest_plasma_frequency_eV": 1.14, "resistivity_times_mean_free_path_along_best_axis_1e-16_ohm_m2": 56.0, "resistivity_times_mean_free_path_along_worst_axis_1e-16_ohm_m2": 126, "spin_polarisation_of_current_percent": 100}, "ground_state": {"method": "r²SCAN+U", "program": "dft", "energy_above_hull_meV_per_atom": 36, "magnetic_order": "ferrimagnetic"}, "notes_on_the_results": {"notes": ["The plasma frequency is 1.14 eV at 19° from the normal to the bc plane and 0.72 across that direction, with a root mean square of 0.88.", "The resistivity times λ is 56.0 × 10⁻¹⁶ Ω m² at 13° from [101], 114 along b and 126 at 20° from c, with a harmonic mean of 86.8.", "The mean plasma frequency is 0.88 eV for the majority spin and 0.00 eV for the minority spin, which add in squares. In these sums the two spins have 0.21 and 0.00 states per eV and atom. With one relaxation time, the current's spin polarisation is 100%, in favour of the majority spin.", "In this method it has few carriers, whose number rests on a slight overlap of the bands, so these figures are only rough.", "The remaining notes are on the crystal's structure and ground state.", "The crystal comes out as a metal with its U, which suits insulators: a U favours moments, and an order of charges or orbitals that would open a gap can be missed."]}, "run_times": {"this_property": ["r²SCAN+U single point with band energies, 7 runs (13 atoms, 640 k-points, spin-polarised): from 28 s (bands at 366 k-points) to 47 s (bands at 320 k-points) on 16 vCPUs (AMD EPYC), summing to 4.1 min.", "BoltzTraP2, band interpolation and Boltzmann transport, 3 runs (13 atoms, 6 bands): from 4 s (150 irreducible k-points) to 8 s (1,098 irreducible k-points) on 4 vCPUs (AMD EPYC), summing to 17 s.", "Together these used 67 vCPU-minutes."]}}